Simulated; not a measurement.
{"formula": "EuLu2O4", "space_group": "Pnma", "property": "refractive index and optical absorption", "method": {"name": "r²SCAN by independent particles, moved to HSE06's gap, without excitons, local fields, phonons or spin–orbit coupling", "program": "dft", "known_error": "We have no test on magnets, and in our tests on 54 other crystals with direct gaps over 1.2 eV, it missed the refractive index measured below the gap by 3% on average."}, "notes": ["r²SCAN puts lutetium's filled 4f level too high, so it may form the valence top here or mix into it, where a real crystal's doesn't.", "The onsets share the error of HSE06's gap. In our tests on three rock-salt chalcogenides of divalent europium, HSE06's gap was 1 to 1.5 eV narrower than the measured one, and we have no test on its other compounds.", "The remaining notes are on the crystal's structure and ground state.", "r²SCAN can make the volume of a compound of divalent Eu 5% too small.", "r²SCAN puts europium's filled 4f states too high, so the real gap may be much wider than r²SCAN's.", "r²SCAN can choose the wrong magnetic order, or give one to a crystal that really has none."], "caution": "Some of these results are doubtful; see the notes after them.", "values": {"refractive_index_at_long_wavelengths": 2.13, "electronic_permittivity": 4.56, "refractive_index_at_589_nm": 2.59, "refractive_index_at_589_nm_by_polarisation": {"along a": 2.12, "along b": 3.41, "along c": 2.24}, "birefringence_at_long_wavelengths": 0.239, "birefringence_at_589_nm": 1.293, "abbe_number": null, "onset_of_direct_absorption_at_1_per_μm_eV": 2.06, "onset_above_band_gap_eV": 0.0, "onset_of_direct_absorption_at_10_per_μm_eV": 2.41, "direct_absorption_at_589_nm_per_μm": 5.1, "efficiency_of_an_ideal_solar_cell_0.5_μm_thick_by_direct_absorption_percent": 21.4}, "structure": {"cell": {"a": 9.891, "b": 3.322, "c": 11.713}, "sites": [["Eu", "4c", 0.2468, 0.25, 0.151], ["Lu", "4c", 0.0749, 0.25, 0.3882], ["Lu", "4c", 0.0784, 0.25, 0.8908], ["O", "4c", 0.077, 0.25, 0.5768], ["O", "4c", 0.2899, 0.25, 0.8285], ["O", "4c", 0.3756, 0.25, 0.5209], ["O", "4c", 0.4824, 0.25, 0.2832]], "relaxed_in": "r²SCAN", "starting_structure": "a calculated one from the Materials Project"}, "ground_state": {"method": "r²SCAN", "program": "dft", "energy_above_hull_meV_per_atom": 0, "magnetic_order": "antiferromagnetic", "kind_of_order_is_decided_in_this_method": false}, "notes_on_the_results": {"notes": ["Every transition is moved up by 1.74 eV, which makes the least direct gap 2.06 eV, as in HSE06. That is also its band gap.", "The transition across r²SCAN's least direct gap, at Γ, is weak: its Kane energy 2|p|²/m is 0.11 eV, as a mean over polarisations (0.00 along a, 0.32 along b and 0.00 along c). That is summed over the 2 transitions within about 0.03 eV of the lowest. No transition at that point up to 3.0 eV higher has a mean Kane energy of 1 eV.", "Some polarisation reaches 1 per μm at 2.06 eV, and at 2.39 eV all of them do, a spread of 0.33 eV. By axis, it is first reached at 2.39 eV along a, 2.06 eV along b and 2.29 eV along c.", "Up to 9 eV, the mean ε₂, smoothed by 0.1 eV, has peaks of 2.0 at 2.3 eV and 1.4 at 3.7 eV.", "Light of 589 nm lies above the direct gap, so the index there is the real part of a complex one, which we haven't tested and which can change fast with the wavelength. The mean index doesn't rise from 656 nm to 486, where it is 2.33 and 2.14, so it has no Abbe number.", "The mean indices, the absorption, its onsets and the efficiency are from n and k averaged over the three principal polarisations, whose permittivities are the eigenvalues of the complex tensor. The electronic permittivity is the mean of those eigenvalues in the static limit, and so needn't be the mean index squared. At 589 nm the three polarisations have indices of 2.12, 2.24 and 3.41, and coefficients 4πk/λ of 0.01, 0.04 and 15 per μm. Where the polarisations differ much, a real film or powder can be far from their mean, depending on its grains' size and orientation.", "Sunlight (AM1.5G) offers 13.3 mA/cm² above the band gap of 2.06 eV, of which a film 500 nm thick on a mirror, with no reflection at its front, absorbs 13.2. With only the radiative loss of a perfect absorber with that gap, a film's efficiency would be 21.4%. That is as uncertain as the absorption near the edge.", "The shift exceeds the gap that it corrects, so the strength of the absorption near the edge is uncertain. Where that absorption is strong, the index is uncertain too, even at long wavelengths. In a magnet one shift for all transitions is crude, and those within an ion's own shell, which colour many such crystals, are missing. r²SCAN misplaces the f levels of Eu, so the transitions from or to them are unreliable.", "The remaining notes are on the crystal's structure and ground state.", "The magnetic order is undecided, since the lowest states are too close to rank with confidence.", "The gap depends on the order: in r²SCAN and on the same k-points, another state, with a net moment of 7.0 μB per formula unit, has a gap that is 0.11 eV narrower."]}, "run_times": {"this_property": ["HSE06 single point with band energies (28 atoms, 24 k-points, bands at 5 k-points, spin-polarised): 2.0 min on 32 vCPUs (AMD EPYC).", "r²SCAN single point with independent-particle optics (28 atoms, 108 k-points, 54-point k-mesh for the optics, 353 bands, k·p interpolation between the k-points, spin-polarised): 3.6 min on 16 vCPUs (AMD EPYC).", "r²SCAN single point with independent-particle optics (28 atoms, 108 k-points, 1 k-point for the optics, 121 empty bands, spin-polarised): 3.5 min on 16 vCPUs (AMD EPYC).", "Together these used 3.0 vCPU-hours."]}}